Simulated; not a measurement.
{"material": "amorphous B₅₃Si₄₇ oxide", "family": "silicate glasses and oxynitrides", "design": {"base": "Si", "second": "B", "second_percent": 53, "third": null, "third_percent": 0, "fourth": null, "fourth_percent": 0, "nitrogen": 0}, "nominal_atomic_percent": {"B": 19.38, "O": 63.44, "Si": 17.18}, "method": "The learned potential PET-MAD-S 1.6 cooled 6 melts of about 101 atoms (starting temperature 4000 to 4500 K) at 110 to 120 K/ps, with its pressure corrected to DFT's, to 45% of their starting temperature, and then to 300 K in a few ps. r²SCAN+rVV10 then relaxed each glass's atoms and volume at 0 K. Springs kept the hot anions from pairing. So fast a quench leaves more disorder than a real glass has, and the composition may really crystallise or unmix. VASP then calculated the cells in r²SCAN+rVV10 at one k-point, without spin. A cell counts as relaxed if no force is over 0.15 eV/Å. A learned potential proposes how the ions follow a strain or a field, and directions in which it slides are pinned. That can leave one cell's modulus a fifth too high. The moduli are Voigt's averages, an upper bound. Neighbours are counted within 1.32 times the cation's usual distance to its three nearest anions, and their means are over the cations. The mean bond length averages each kind of bond's median. The formation energy is from the elements' crystals and molecules, whose runs had their own cutoff and k-meshes, with no correction. The electrons' responses are plain r²SCAN's. The spectrum is of independent electrons on a finer mesh, with the empty bands raised by HSE06's shift. Tauc's line is fitted where α is 30,000 to 200,000 per cm, and no gap is given where it ends well below the cells' lowest transitions. The index is at 633 nm, from ε∞ in a finite field, with that spectrum's dispersion.", "check_against_measurements": {"summary": "Against measurements on dense films and bulk glasses of oxides and oxynitrides, this method's mean error, and its root-mean-square error in a change, were: density 1% low and 5% (45 cases); Young's modulus 18% low and 21% (29 cases); index 1% high and 3% (34 cases); dielectric constant κ 3% low and 37% (76 cases); Tauc gap 13% low and 23% (31 cases, and 1 with no value). Over amorphous materials of all sorts, they were 1% high and 2% for 50 bond lengths, and 1% high and 13% for 53 coordination numbers. No formation energy or thermal conductivity was compared.", "properties": {"density": {"bar": "met", "least_change_taken_as_resolved": "12%"}, "Young's modulus": {"bar": "missed, with an error in a change of 21% (23% among films), against a bar of 11% and 64% for predicting no change", "least_change_taken_as_resolved": "26%"}, "refractive index": {"bar": "missed, with an error in a change of 4.1% among films, against a bar of 3.5% and 19% for predicting no change", "least_change_taken_as_resolved": "7%"}, "dielectric constant κ": {"bar": "missed, with an error in a change of 37% (45% among films), against a bar of 15% and 90% for predicting no change", "least_change_taken_as_resolved": "57%"}, "Tauc gap": {"bar": "missed, with an error in a change of 23%, against a bar of 9% and 39% for predicting no change", "least_change_taken_as_resolved": "26%"}, "mean bond length": {"bar": "missed, with an error in a change of 2.7% among films, against a bar of 2% and 22% for predicting no change", "least_change_taken_as_resolved": "4%"}, "mean coordination number": {"bar": "missed, with an error in a change of 13% (15% among films), against a bar of 10% and 69% for predicting no change", "least_change_taken_as_resolved": "17%"}}}, "density_g_per_cm3": {"mean": 2.037, "standard_error": 0.037, "cells": 6}, "youngs_modulus_gpa": {"mean": 37.22, "standard_error": 2.035, "cells": 6}, "refractive_index": {"mean": 1.456, "standard_error": 0.008, "cells": 4}, "static_dielectric_constant": {"mean": 3.524, "standard_error": 0.068, "cells": 4}, "tauc_gap_ev": {"mean": 8.147, "standard_error": 0.085, "cells": 4}, "mean_coordination": {"mean": 3.464, "standard_error": 0.01, "cells": 6}, "mean_bond_length_angstrom": {"mean": 1.503, "standard_error": 0.001, "cells": 6}, "formation_energy_ev_per_atom": {"mean": -2.747, "standard_error": 0.008, "cells": 6}, "reuss_lower_bound_on_youngs_modulus_gpa": 30.203, "neighbours": {"B": {"O": {"number": 2.992, "median_distance_angstrom": 1.367}}, "O": {"B": {"number": 0.917, "median_distance_angstrom": 1.367}, "Si": {"number": 1.081, "median_distance_angstrom": 1.618}}, "Si": {"O": {"number": 4.0, "median_distance_angstrom": 1.618}}}, "spectrum": {"note": "Near and below the gap it includes the defect states that so fast a quench leaves.", "photon_energy_ev": [7.1, 7.6, 8.1, 8.6, 9.1, 9.6, 10.1, 10.6, 11.1], "epsilon_2": [0.0, 0.007, 0.016, 0.099, 0.418, 0.901, 1.454, 1.704, 1.728]}, "notes_on_the_results": {"remarks": ["HSE06's highest filled and lowest empty levels at Γ, which may be a defect's, lie 7.42, 7.54, 6.97, 7.55 eV apart in the cells. It puts the six levels on each side of the gap 1.14 eV further apart, on average, than r²SCAN does.", "Tauc's line is fitted to the cells' mean r²SCAN spectrum of independent electrons, raised by that much, where α is 30,000 to 200,000 cm⁻¹. α first reaches 10,000 cm⁻¹ at 8.45 eV and 100,000 cm⁻¹ at 9.10 eV.", "The cells' own indices are 1.432, 1.468, 1.467, 1.457, and those cells' mean density is 2.009 g/cm³."]}, "run_times": ["melt and quench on the learned potential PET-MAD-S 1.6 (with VASP's single points, to correct its pressure), 4 runs (101 to 104 atoms): 3,390 to 3,725 s each on 4 vCPUs (Intel Xeon).", "r²SCAN+rVV10 relaxation in VASP, 6 runs (96 to 104 atoms): 247 to 1,153 s each on 16 vCPUs (AMD EPYC, Intel Xeon).", "r²SCAN response to a field in VASP, 4 runs (101 to 104 atoms): 919 to 1,781 s each on 16 vCPUs (AMD EPYC).", "r²SCAN response to a field in VASP (again, by damped steps, as the Born charges had missed their sum rule), 3 runs (101 to 104 atoms): 1,245 to 2,632 s each on 16 vCPUs (AMD EPYC, Intel Xeon).", "r²SCAN+rVV10 force constants in VASP, 4 runs (101 to 104 atoms): 441 to 637 s each on 16 vCPUs (AMD EPYC, Intel Xeon).", "r²SCAN+rVV10 elastic constants in VASP, 6 runs (96 to 104 atoms): 636 to 1,100 s each on 16 vCPUs (AMD EPYC, Intel Xeon).", "HSE06 levels in VASP, 4 runs (101 to 104 atoms): 143 to 245 s each on 16 vCPUs (AMD EPYC).", "r²SCAN optical spectrum in VASP, 4 runs (101 to 104 atoms): 465 to 765 s each on 16 vCPUs (AMD EPYC, Intel Xeon).", "melt and quench on the learned potential PET-MAD-S 1.6, 2 runs (96 to 104 atoms): 4,275 to 4,568 s each on 4 vCPUs (AMD EPYC)."]}